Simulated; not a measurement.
{"formula": "CaMg(TeO3)2", "space_group": "C2/c", "property": "band gap under pressure", "method": {"name": "r²SCAN, from cells of slightly less and more volume with the shape and atoms relaxed, at 0 K", "program": "dft", "known_error": "In our tests of r²SCAN on nine mostly stiff crystals without moments, the gap's dE/d ln V was on average 1.0 eV from the measured one and its dE/dP 7 meV per GPa, though a soft crystal's error per GPa can be many times that."}, "notes": ["The slopes leave out spin–orbit coupling, which can change them.", "The remaining notes are on the crystal's structure and ground state.", "The gap in r²SCAN is typically 20 to 30% too narrow, by our tests."], "structure": {"cell": {"a": 10.195, "b": 10.323, "c": 7.005, "beta": 116.17}, "sites": [["Ca", "4e", 0, 0.0597, 0.25], ["Mg", "4e", 0, 0.7418, 0.25], ["Te", "8f", 0.1951, 0.3622, 0.2709], ["O", "8f", 0.099, 0.1207, 0.6469], ["O", "8f", 0.1288, 0.367, 0.9789], ["O", "8f", 0.1912, 0.1829, 0.301]], "relaxed_in": "r²SCAN", "starting_structure": "a calculated one from the Alexandria database"}, "values": {"gap_slope_with_pressure_meV_per_GPa": -119, "gap_slope_with_log_volume_eV": 4.56, "least_direct_gap_slope_with_log_volume_eV": 4.71, "hydrostatic_bulk_modulus_GPa": 38.3}, "ground_state": {"method": "r²SCAN", "program": "dft", "energy_above_hull_meV_per_atom": 95, "band_gap_eV": 3.54, "band_gap_with_spin_orbit_eV": 3.53, "magnetic_order": "none"}, "notes_on_the_results": {"notes": ["With 2% less and more volume (steps of 0.02 in ln V), and the shape and atoms relaxed, the pressure changes by +0.80 and −0.73 GPa, which is a bulk modulus of 38.3 GPa. Each 1% of volume changes a by 0.43%, b by 0.26% and c by 0.38%, and the angles too.", "The r²SCAN gap changes by −92 meV when squeezed and by +90 meV when stretched, so dE/d ln V is 4.56 eV and dE/dP is −119.1 meV per GPa.", "The least direct gap changes by −96 meV when squeezed and by +92 meV when stretched, so its dE/d ln V is 4.71 eV and its dE/dP is −123.1 meV per GPa."]}, "run_times": {"this_property": ["r²SCAN relaxation in a fixed cell, 9 runs (20 atoms, 120 k-points): from 23 s (3 steps) to 56 s (6 steps) on 16 vCPUs (Intel Xeon), summing to 4.8 min.", "r²SCAN single point with band energies, 3 runs (20 atoms, 36 k-points): from 9 s to 22 s (both of those: bands at 47 k-points) on 16 vCPUs (Intel Xeon), summing to 43 s.", "Together these used 88 vCPU-minutes."]}}